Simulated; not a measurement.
{"formula": "CoAs3", "space_group": "Im-3", "property": "the electronic and static permittivities, Born charges and optical vibrations at Γ", "method": {"name": "the dielectric response, starting from the crystal as relaxed in PBE0", "program": "our DFT code", "as_run": ["Our DFT code calculated the response to a field and the vibrations at Γ by perturbation theory in PBE0, for the relaxed crystal. The force constants come from a coarser k-mesh than usual, and are corrected by the change that r²SCAN shows between the two."], "in_general": "Perturbation theory gives the electronic permittivity and, except in most magnets, the Born charges. Where it can't take the ground state's functional, another stands in. Harmonic vibrations give the ions' part. Against measurements, r²SCAN's electronic permittivity was typically 5% off (HSE06's 2%), at worst 31% high or 66% low, and the top frequency 3%. Across 120 crystals, r²SCAN's static permittivity was typically 4% off below 20, and 21% above. Our DFT code gives the electrons' response and force constants. A repeat uses VASP. Our own scripts take slopes where runs give only forces or Berry phases, impose symmetry and sum rules, find the modes, and apply Gonze and Lee's formulas."}, "notes": ["Our DFT code calculated the response to a field and the vibrations at Γ by perturbation theory in PBE0, for the relaxed crystal. The force constants come from a coarser k-mesh than usual, and are corrected by the change that r²SCAN shows between the two."], "caution": "Some of these results are doubtful; see the notes after them.", "values": {"electronic_permittivity": null, "static_permittivity": null, "refractive_index": null, "birefringence": null, "lowest_optical_vibration_at_Γ_in_cm⁻¹": null, "highest_vibration_at_Γ_without_the_longitudinal_shift_in_cm⁻¹": null, "highest_vibration_at_Γ_with_the_longitudinal_shift_in_cm⁻¹": null}, "structure": {"cell": {"a": 8.166}, "sites": [["Co", "8c", 0.25, 0.25, 0.25], ["As", "24g", 0, 0.1501, 0.3433]], "relaxed_in": "PBE0", "starting_structure": "a measured one from the Crystallography Open Database"}, "notes_on_the_results": {"notes": ["This tool's values are printed only as calculated, and are too unsure to count as results. The response to a field didn't converge with the k-points of our usual mesh, and no finer one was run.", "Electronic permittivity ε∞, with the ions held: 15.87. Well below the gap and above the vibrations, the mean gives a refractive index of 3.984.", "Born charges in e, as means over directions: Co −4.08, As +1.36 (principal values +0.68, +1.32 and +2.08).", "Static permittivity, with the ions free and the cell held: 19.4. Of the 3.52 that the ions add to the mean, 1.22 comes from the vibration at 308 cm⁻¹ (kinetic energy 78% Co and 22% As), 1.16 from that at 171 cm⁻¹ (86% As and 14% Co) and 0.90 from that at 342 cm⁻¹ (74% Co and 26% As). The polar vibrations' mean frequency, weighted by what each adds and taken over inverse squares, is 234 cm⁻¹.", "Optical vibrations at Γ, without the longitudinal shift, run from 128 to 342 cm⁻¹, and number 45. The lowest one's kinetic energy is 98% As, and the highest one's 74% Co and 26% As. With the field that a long polar wave brings, the highest frequency in any direction is 355 cm⁻¹."], "on_the_method": {"caveats": ["This tool's values are printed only as calculated, and are too unsure to count as results."]}}, "run_times": {"this_calculation": ["Our DFT code, PBE0 DFPT Γ-point phonons with their ground state (16 atoms, 3×3×3 k-mesh): 9.8 min on 32 vCPUs (Intel Xeon).", "Our DFT code, r²SCAN DFPT Γ-point phonons with their ground state, 2 runs (16 atoms): 99 s (3×3×3 k-mesh) and 12 min (6×6×6 k-mesh) on 16 vCPUs (AMD EPYC).", "Our DFT code, PBE0 single point (16 atoms, 3×3×3 k-mesh): 32 s on 16 vCPUs (AMD EPYC).", "Our DFT code, PBE0 DFPT permittivity and Born charges with their ground state (16 atoms, 3×3×3 k-mesh): 5.1 min on 32 vCPUs (AMD EPYC).", "Together these used 12 vCPU-hours."]}}